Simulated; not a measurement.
{"formula": "TlHfTaO6", "space_group": "P4_2nm", "property": "relaxed structure and formation energy", "method": {"name": "r²SCAN", "program": "our DFT code", "known_error": "On oxides and halides in our tests, it missed measured formation enthalpies by 0.07 eV per atom and volumes by 1% on average. Its competing phases and elements may have used any of our builds. Put on one zero, their energies agreed within 0.13 meV per atom in nine of ten, but about one magnetic run in fifty ended in another state."}, "notes": ["A learned potential took the relaxation's first steps, and DFT finished it. No distortion of lower symmetry was looked for, except any that an order of spins or orbitals brings, so the crystal may be unstable against one.", "The values with spin–orbit coupling rest on a further run, with no atom moved. All the others leave it out. In our tests on six compounds, our DFT code and VASP differed by 0.01 eV per atom on average in the coupling's effect on the formation energy.", "The hull is built from a list of measured and predicted phases of these elements, in the same method. Most of those were relaxed by a learned potential and then loosely by DFT, which in a few left the potential's cell as it was.", "In our tests the cohesive energies of 22 transition metals missed by 0.4 eV per atom on average, and a compound carries its elements' errors in proportion.", "Without spin–orbit coupling, which lowers free atoms of Tl, Pb, Bi and Po, the cohesive energy is too high.", "A label such as O1 counts that element's sites, in the structure's order.", "The formation energy is relative to hcp Tl, hcp Hf, bcc Ta and O₂ molecules.", "Our list of phases has no other structure of this formula, so none was compared.", "The gap in r²SCAN is typically 20 to 30% too narrow, by our tests."], "structure": {"cell": {"a": 4.886, "c": 9.714}, "sites": [["Tl", "2a", 0, 0, 0], ["Hf", "2a", 0, 0, 0.3309], ["Ta", "2a", 0, 0, 0.6665], ["O", "4c", 0.1811, 0.1811, 0.505], ["O", "4c", 0.201, 0.201, 0.8124], ["O", "4c", 0.2128, 0.2128, 0.1788]], "relaxed_in": "r²SCAN", "before_relaxation": {"source": "a calculated one from the Alexandria database", "space_group": "P4_2nm", "cell": {"a": 4.94, "c": 9.768}, "sites": [["Tl", "2a", 0, 0, 0], ["Hf", "2a", 0, 0, 0.3305], ["Ta", "2a", 0, 0, 0.6667], ["O", "4c", 0.1795, 0.1795, 0.5042], ["O", "4c", 0.2025, 0.2025, 0.8115], ["O", "4c", 0.213, 0.213, 0.1801]]}}, "values": {"formation_energy_eV_per_atom": -2.654, "energy_above_hull_meV_per_atom": 50, "cohesive_energy_eV_per_atom": 6.37, "band_gap_eV": 2.28, "gap_is_direct": true, "least_direct_gap_eV": 2.28, "density_g_per_cm3": 9.45, "volume_Å3_per_atom": 12.88, "magnetic_order": "none", "formation_energy_with_spin_orbit_eV_per_atom": -2.639, "band_gap_with_spin_orbit_eV": 2.3, "least_direct_gap_with_spin_orbit_eV": 2.3, "dimensions_of_bonding": 3, "is_polar": true, "nearest_neighbours_Å": {"Ta–O": 1.98, "Hf–O": 2.07, "Tl–O": 2.2}, "neighbours": {"Tl": "6 O (2 at 2.20, 2 at 2.28 and 2 at 2.29 Å) [TlO₆ octahedron, angles 75 to 102°]", "Hf": "6 O (2 at 2.07, 2 at 2.08 and 2 at 2.10 Å) [HfO₆ octahedron, angles 73 to 99°]", "Ta": "6 O (2 at 1.98, 2 at 1.99 and 2 at 2.01 Å) [TaO₆ octahedron, angles 77 to 97°]", "O1": "1 Ta at 2.01 Å, 1 Hf at 2.10 Å and 1 Tl at 2.20 Å", "O2": "1 Ta at 1.98 Å, 1 Hf at 2.07 Å and 1 Tl at 2.29 Å", "O3": "1 Ta at 1.99 Å, 1 Hf at 2.08 Å and 1 Tl at 2.28 Å"}, "shortest_distances_of_other_pairs_Å": {"Tl–Hf": 3.21, "Tl–Ta": 3.24, "Hf–Ta": 3.26}, "lowest_mixture_of_other_formulas": [{"formula": "TlTaO4", "space_group": "P2/c", "share_of_atoms": 0.667, "formation_energy_eV_per_atom": -2.156, "structure_is_by_analogy": true}, {"formula": "HfO2", "space_group": "P2_1/c", "share_of_atoms": 0.333, "formation_energy_eV_per_atom": -3.802, "structure_is_from": "the Materials Project"}], "energy_above_that_mixture_meV_per_atom": 50}, "notes_on_the_results": {"notes": ["Through its 6 O, Tl shares edges with 1 Hf and 1 Ta, and corners with 4 Hf and 4 Ta. Through its 6 O, Hf shares edges with 1 Tl and 1 Ta, and corners with 4 Tl and 4 Ta. Through its 6 O, Ta shares edges with 1 Tl and 1 Hf, and corners with 4 Tl and 4 Hf.", "No moments survive from a start with parallel spins.", "The band gap is direct, at Γ."]}, "run_times": {"relaxation_and_ground_state": ["The learned potential PET-MAD, first guess at the structure, which DFT may not use (18 atoms): 8 s on 4 vCPUs (Intel Xeon).", "Our DFT code, r²SCAN single point, 3 runs (18 atoms): from 14 s (32 k-points) to 39 s (192 k-points) on 4 vCPUs (Intel Xeon), summing to 86 s.", "Our DFT code, r²SCAN relaxation (18 atoms, 75 k-points, 6 steps): 38 s on 4 vCPUs (Intel Xeon).", "Our DFT code, r²SCAN single point with band energies, 2 runs (18 atoms, 75 k-points): 18 s (bands at 3 k-points) and 36 s (bands at 45 k-points) on 4 vCPUs (Intel Xeon).", "Our DFT code, r²SCAN+SOC single point with band energies (18 atoms, 32 k-points, bands at 10 k-points): 20 s on 16 vCPUs (Intel Xeon).", "Together these used 18 vCPU-minutes."]}}